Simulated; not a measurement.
{"formula": "NaCu3V4O12", "space_group": "Im-3", "property": "magnetic ground state among collinear orders", "method": {"name": "r²SCAN", "program": "dft", "known_error": "On oxides and halides that come out as metals without a U in our tests, it told rightly whether a magnet has a net moment or is an antiferromagnet in 25 of 44, and gave moments to 32 of 38 that have no magnetic order. Its competing phases and elements may have used one too. Put on one zero, their energies agreed within 0.13 meV per atom in nine of ten, but about one magnetic run in fifty ended in another state."}, "notes": ["The moments are spins alone, and a site's is that within a sphere whose radius is about 0.4 of its atom's shortest bond.", "The polarisation is averaged over about 0.1 eV, and is negative since it favours the spin of the negative moments.", "r²SCAN binds monovalent Cu in oxides too weakly against divalent Cu and the metal, by about 0.1 eV for each Cu atom in our test against measurement. So it makes Cu₂O unstable against CuO and Cu, though the real one is stable.", "Without a U, r²SCAN can turn an insulating oxide or halide with moments into a metal.", "r²SCAN can give a metal moments that are too large, or that the real one lacks, and can choose the wrong order."], "caution": "Some of these results are doubtful; see the notes after them.", "values": {"magnetic_order": "ferrimagnetic", "kind_of_order_is_decided_in_this_method": true, "net_moment_μB_per_formula_unit": 0.0, "site_moments_μB": {"Cu": 0.47, "V": -0.5, "O": 0.09}, "spin_polarisation_at_fermi_level_percent": -100, "whole_band_gap_of_the_insulating_spin_eV": 0.57, "list_of_orders": [{"order": "the ground state's order (spins opposed in all of the Cu–V pairs at 3.13 Å, none of the Cu–Cu pairs at 3.61 Å and none of the V–V pairs at 3.61 Å)", "energy_meV_per_magnetic_atom": 0}, {"order": "spins opposed in 2/3 of the Cu–V pairs at 3.13 Å, 2/3 of the Cu–Cu pairs at 3.61 Å and none of the V–V pairs at 3.61 Å", "energy_meV_per_magnetic_atom": 15.9}, {"order": "spins opposed in half of the Cu–V pairs at 3.13 Å, all of the Cu–Cu pairs at 3.61 Å and 1/3 of the V–V pairs at 3.61 Å (0.3 μB on Cu and 0.3 μB on V)", "energy_meV_per_magnetic_atom": 30}]}, "structure": {"cell": {"a": 7.222}, "sites": [["Na", "2a", 0, 0, 0], ["Cu", "6b", 0, 0.5, 0.5], ["V", "8c", 0.25, 0.25, 0.25], ["O", "24g", 0, 0.186, 0.3028]], "relaxed_in": "r²SCAN", "starting_structure": "a calculated one from the Materials Cloud three-dimensional crystals database, as copied in the data set Massive Atomic Diversity"}, "ground_state": {"method": "r²SCAN", "program": "dft", "energy_above_hull_meV_per_atom": 33}, "notes_on_the_results": {"notes": ["By their coarse meshes of k-points, the list's energies can be several meV off.", "Spins are opposed in all of the Cu–V pairs at 3.13 Å and in none of the Cu–Cu pairs at 3.61 Å. The pairs that O bridges at over 140° are V–O–V at 3.61 Å (143°), all parallel.", "This is the lowest state found from 14 collinear starts. The list's distances and energies, per Cu or V atom, are from rougher runs with fewer k-points, on the structure relaxed from parallel spins. Some spins of a parallel start turned over by themselves, so there is no relaxed parallel state to compare with. One of the rougher runs did end with its spins parallel (0.1 μB on Cu and 0.1 μB on V), at +36 on the list's scale. The list leaves out further states, from +30 up.", "It is a half-metal, with its gap in the spin of the positive moments."]}}